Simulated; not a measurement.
{"formula": "SrPt2Ge2", "space_group": "P4/nmm", "property": "Bader charges", "method": {"name": "r²SCAN, with Bader's analysis of the density", "program": "our DFT code", "known_error": "In our tests on over 100 crystals, our DFT code's and VASP's mean charges of an element differed by 0.01 e in the median, and by about 0.3 e at most, in perchlorates, where our DFT code's match a calculation with all the electrons."}, "notes": ["Sites are numbered by element in the order of the structure's list, and are given only where an element's atoms differ by 0.05 e or more.", "A Bader charge is not an oxidation state: in a salt it's usually smaller, and in an alloy it also counts how the atoms share the space.", "Our own script averages the atoms' charges, and gives any maximum of the density on a bond between two like atoms of a non-metal or metalloid to those atoms.", "Electrons between the atoms, as in an electride, count as an atom's unless the density has a maximum there.", "The values leave out spin–orbit coupling."], "values": {"mean_charges_e": {"Sr": 1.43, "Pt": -1.04, "Ge": 0.32}, "charges_of_unlike_sites_e": {"Pt1": -0.86, "Pt2": -1.21}, "mean_basin_volumes_Å3": {"Sr": 17.6, "Pt": 24.1, "Ge": 16.4}}, "structure": {"origin_choice": 2, "cell": {"a": 4.426, "c": 10.052}, "sites": [["Sr", "2c", 0.25, 0.25, 0.2533], ["Pt", "2a", 0.75, 0.25, 0], ["Pt", "2c", 0.25, 0.25, 0.6226], ["Ge", "2b", 0.75, 0.25, 0.5], ["Ge", "2c", 0.25, 0.25, 0.8751]], "relaxed_in": "r²SCAN", "starting_structure": "a calculated one from the Materials Cloud three-dimensional crystals database, as copied in the data set Massive Atomic Diversity"}, "ground_state": {"method": "r²SCAN", "program": "our DFT code", "energy_above_hull_meV_per_atom": 9, "magnetic_order": "none"}, "notes_on_the_results": {"notes": ["The remaining notes are on the crystal's structure and ground state.", "The crystal lies 9 meV per atom above another structure of this formula, one built by analogy with a form of CaPt₂Ge₂, in space group P2_1/c."]}, "run_times": {"this_property": ["Our DFT code, r²SCAN single point with Bader charges (10 atoms, 432 k-points): 16 s on 4 vCPUs (AMD EPYC)."]}}